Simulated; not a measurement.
{"formula": "CaSi", "space_group": "P2_12_12_1", "property": "effective masses", "method": {"name": "r²SCAN without spin–orbit coupling or phonons, as the bare bands' conductivity masses, averaged over each edge's carriers at 300 K", "program": "The DFT code and BoltzTraP2 26.3.1", "known_error": "In our tests against HSE06 with spin–orbit coupling, r²SCAN's mean masses were 8% off for the electrons of 12 semiconductors and 13% off for the holes of nine, which were mostly too light."}, "notes": ["A carrier's mass is the harmonic mean over directions.", "The distance to the next band is the least at one k-point, among the states within 0.1 eV of the edge.", "Coordinates of k are in the reciprocal axes of the conventional cell."], "values": {"electron_mass_mₑ": 0.92, "electron_masses_by_direction_mₑ": {"along a": 0.73, "along b": 0.89, "along c": 1.3}, "electron_density_of_states_mass_mₑ": 1.5, "effective_density_of_conduction_states_at_300_K_per_cm3": 4.5e+19, "conduction_bottom_at": "zone-boundary point k = (0, 0, 0.5)", "distance_to_the_next_conduction_band_eV": 0.0, "hole_mass_mₑ": 0.88, "hole_masses_by_direction_mₑ": {"along b": 0.74, "along a": 0.86, "along c": 1.1}, "hole_density_of_states_mass_mₑ": 2.1, "effective_density_of_valence_states_at_300_K_per_cm3": 7.7e+19, "valence_top_at": "near k = (0, 0.29, 0)", "distance_to_the_next_valence_band_eV": 0.0}, "structure": {"cell": {"a": 5.93, "b": 5.999, "c": 10.626}, "sites": [["Ca", "4a", 0.0994, 0.0969, 0.0681], ["Ca", "4a", 0.1654, 0.3459, 0.7197], ["Si", "4a", 0.0976, 0.5594, 0.969], ["Si", "4a", 0.1691, 0.1607, 0.3636]], "relaxed_in": "r²SCAN", "starting_structure": "a calculated one from the Alexandria database"}, "ground_state": {"method": "r²SCAN", "program": "dft", "energy_above_hull_meV_per_atom": 84, "magnetic_order": "none"}, "notes_on_the_results": {"notes": ["Two bands meet at the conduction bottom, to within 5 meV.", "The remaining notes are on the crystal's structure and ground state.", "The crystal lies 84 meV per atom above another structure of this formula, a measured one (COD 1537395) in space group Cmcm.", "At its size, the gap in r²SCAN is typically 20 to 40% too narrow, by our tests, and can be under half the real one."]}, "run_times": {"this_property": ["r²SCAN single point with band energies, 6 runs (16 atoms, 64 k-points): from 12 s (bands at 36 k-points) to 2.0 min (bands at 320 k-points) on 16 vCPUs, summing to 5.1 min.", "r²SCAN single point with band energies (16 atoms, 64 k-points, bands at 1 k-point): 17 s on 4 vCPUs (AMD EPYC).", "BoltzTraP2, band interpolation and Boltzmann transport (16 atoms, 8 bands, 720 irreducible k-points): 13 s on 4 vCPUs (AMD EPYC).", "Together these used 84 vCPU-minutes."]}}